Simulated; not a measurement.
{"formula": "Zn5Ga2Al4", "space_group": "C2/m", "property": "relaxed structure and formation energy", "method": {"name": "r²SCAN", "program": "dft", "known_error": "On alloys and other crystals with few anions or none in our tests, it missed measured formation enthalpies by 0.05 eV per atom and volumes by 1.5% on average. Its competing phases and elements may have used any of our builds. Put on one zero, their energies agreed within 0.13 meV per atom in nine of ten, but about one magnetic run in fifty ended in another state."}, "notes": ["DFT took every step of the relaxation. No distortion of lower symmetry was looked for, except any that an order of spins or orbitals brings, so the crystal may be unstable against one.", "The hull is built from a list of measured and predicted phases of these elements, in the same method. Most of those were relaxed by a learned potential and then loosely by DFT, which in a few left the potential's cell as it was.", "The states at the Fermi level are averaged over about 0.1 eV.", "A label such as Zn1 counts that element's sites, in the structure's order.", "The formation energy is relative to hcp Zn, α-Ga and fcc Al.", "Our list of phases has no other structure of this formula, so none was compared."], "caution": "Some of these results are doubtful; see the notes after them.", "values": {"formation_energy_eV_per_atom": 0.088, "energy_above_hull_meV_per_atom": 88, "cohesive_energy_eV_per_atom": 2.4, "band_gap_eV": 0.0, "states_at_fermi_level_per_eV_per_atom": 0.31, "unenhanced_sommerfeld_coefficient_mJ_per_K2_per_mol_of_atoms": 0.73, "density_g_per_cm3": 5.14, "volume_Å3_per_atom": 16.85, "magnetic_order": "none", "dimensions_of_bonding": 3, "is_polar": false, "nearest_neighbours_Å": {"Zn–Al": 2.61, "Zn–Ga": 2.62, "Zn–Zn": 2.63, "Al–Al": 2.65}, "neighbours": {"Zn1": "4 Al at 2.68 Å, 2 Zn at 2.73 Å and 4 Ga at 2.84 Å", "Zn2": "7 Zn at 2.63 to 2.73 Å, 2 Al at 2.65 Å and 1 Ga at 2.88 Å", "Zn3": "2 Al at 2.61 Å, 1 Ga at 2.62 Å and 5 Zn (2 at 2.63, 1 at 2.66 and 2 at 2.73 Å)", "Ga": "4 Zn (1 at 2.62, 2 at 2.84 and 1 at 2.88 Å), 2 Ga at 2.73 Å and 4 Al (2 at 2.85, 1 at 2.90 and 1 at 2.99 Å)", "Al1": "4 Zn (2 at 2.61 and 2 at 2.65 Å), 4 Al (2 at 2.73 and 2 at 2.80 Å) and 2 Ga at 2.85 Å", "Al2": "5 Al (1 at 2.65, 2 at 2.73 and 2 at 2.80 Å), 2 Zn at 2.68 Å and 2 Ga at 2.90 and 2.99 Å"}, "lowest_mixture_of_other_formulas": [{"formula": "Zn", "share_of_atoms": 0.455}, {"formula": "Al", "share_of_atoms": 0.364}, {"formula": "Ga", "share_of_atoms": 0.182}], "energy_above_that_mixture_meV_per_atom": 88, "lower_form_from_a_second_start": {"space_group": "C2/m", "cell": {"a": 16.941, "b": 2.774, "c": 7.712, "beta": 97.73}, "sites": [["Zn", "2a", 0, 0, 0], ["Zn", "4i", 0.3753, 0, 0.0447], ["Zn", "4i", 0.3615, 0.5, 0.7218], ["Ga", "4i", 0.361, 0, 0.418], ["Al", "4i", 0.2398, 0, 0.8255], ["Al", "4i", 0.4963, 0, 0.6844]]}}, "structure": {"cell": {"a": 22.138, "b": 2.729, "c": 6.238, "beta": 100.33}, "sites": [["Zn", "2a", 0, 0, 0], ["Zn", "4i", 0.2769, 0, 0.1766], ["Zn", "4i", 0.3244, 0, 0.8146], ["Ga", "4i", 0.4067, 0, 0.1733], ["Al", "4i", 0.1503, 0, 0.5152], ["Al", "4i", 0.4595, 0, 0.633]], "relaxed_in": "r²SCAN", "before_relaxation": {"source": "a calculated one from the Alexandria database", "space_group": "C2/m", "cell": {"a": 19.499, "b": 2.76, "c": 7.303, "beta": 108.83}, "sites": [["Zn", "2a", 0, 0, 0], ["Zn", "4i", 0.2467, 0, 0.1621], ["Zn", "4i", 0.3725, 0, 0.869], ["Ga", "4i", 0.3912, 0, 0.2505], ["Al", "4i", 0.1803, 0, 0.4883], ["Al", "4i", 0.4594, 0, 0.6387]]}}, "notes_on_the_results": {"notes": ["The crystal's relaxation moved far from the starting structure.", "Started from a learned potential's guess instead, DFT relaxes the crystal into another form, with space group C2/m and 16.33 Å³ per atom, which is 13 meV per atom lower, and which the energy above the hull doesn't count.", "Neighbours in that form: Zn1 has 8 Zn (4 at 2.59, 2 at 2.77 and 2 at 2.96 Å) and 4 Al at 2.79 Å [cuboctahedron]. Zn2 has 6 Zn (2 at 2.59, 2 at 2.77 and 2 at 2.83 Å), 4 Al (1 at 2.66, 2 at 2.69 and 1 at 2.81 Å) and 1 Ga at 2.92 Å. Zn3 has 4 Al (2 at 2.69 and 2 at 2.72 Å), 2 Ga at 2.72 Å and 5 Zn (2 at 2.77, 2 at 2.83 and 1 at 2.96 Å). Ga has 4 Al (1 at 2.64, 2 at 2.74 and 1 at 2.86 Å), 3 Zn (2 at 2.72 and 1 at 2.92 Å) and 2 Ga at 2.77 Å. Al1 has 5 Zn (1 at 2.66 and 4 at 2.69 Å), 2 Ga at 2.74 Å and 4 Al (2 at 2.77 and 2 at 3.01 Å). Al2 has 2 Ga at 2.64 and 2.86 Å, 5 Zn (2 at 2.72, 2 at 2.79 and 1 at 2.81 Å) and 3 Al (2 at 2.77 and 1 at 2.86 Å).", "The other values and the later notes are of the crystal, and not of that form.", "No lower state came from starting with parallel spins."]}, "run_times": {"relaxation_and_ground_state": ["The learned potential PET-MAD, first guess at the structure, which DFT may not use (11 atoms): 18 s on 4 vCPUs (Intel Xeon).", "r²SCAN single point, 4 runs (11 atoms): from 14 s (225 k-points, light settings) to 18 s (60 k-points, spin-polarised) on 4 vCPUs (Intel Xeon), summing to 63 s.", "r²SCAN single point, 6 runs (11 atoms): from 4 s (225 k-points, spin-polarised, light settings) to 10 s (560 k-points) on 16 vCPUs (AMD EPYC), summing to 46 s.", "r²SCAN relaxation, 7 runs (11 atoms): from 10 s (96 k-points, 9 steps) to 49 s (225 k-points, 29 steps) on 16 vCPUs (AMD EPYC), summing to 2.7 min.", "r²SCAN single point with band energies (11 atoms, 315 k-points, bands at 398 k-points): 14 s on 16 vCPUs (AMD EPYC).", "Together these used 64 vCPU-minutes."]}}